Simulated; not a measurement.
{"formula": "Sb5O7I", "space_group": "P2_1/c", "property": "relaxed structure and ground state", "method": {"name": "rVV10", "program": "VASP 6.6.1", "in_general": "The crystal is relaxed with density functional theory in VASP, a plane-wave PAW code, using rVV10, a nonlocal van der Waals functional, with spin. DFT starts from a learned potential's guess (PET-MAD or PET-OMat) where that lies near the starting structure, and from the starting structure too where the guess goes far. A few collinear magnetic orders are tried wherever a moment survives, and the relaxation keeps the starting symmetry unless such an order lowers it. All this is at 0 K, for perfectly ordered crystals, without zero-point energy, spin–orbit coupling or a Hubbard U. VASP gives the energies, forces and stresses, and our own optimiser moves the atoms and the cell, with the stress corrected for the finite cutoff.", "caveats": ["Spin–orbit coupling, which is left out, may narrow this gap. In our tests on 207 iodides, pooled over methods from PBE and r²SCAN to hybrids and G₀W₀, it took 0.2 eV off the gap in the median, and up to 0.5."]}, "values": {"volume_Å3_per_atom": 19.62, "density_g_per_cm3": 5.52, "formation_energy_eV_per_atom": -1.318, "band_gap_eV": 2.38, "least_direct_gap_eV": 2.38, "magnetic_order": "none"}, "structure": {"cell": {"a": 6.884, "b": 12.697, "c": 13.661, "beta": 121.29}, "sites": [["Sb", "4e", 0.0399, 0.2376, 0.0954], ["Sb", "4e", 0.329, 0.2406, 0.4322], ["Sb", "4e", 0.3323, 0.5456, 0.0832], ["Sb", "4e", 0.3256, 0.5422, 0.5714], ["Sb", "4e", 0.3425, 0.7441, 0.2567], ["O", "4e", 0.0123, 0.6089, 0.5013], ["O", "4e", 0.1014, 0.6678, 0.0441], ["O", "4e", 0.3388, 0.2474, 0.5866], ["O", "4e", 0.39, 0.6682, 0.4947], ["O", "4e", 0.4514, 0.6243, 0.7186], ["O", "4e", 0.4758, 0.6127, 0.0013], ["O", "4e", 0.4709, 0.1405, 0.277], ["I", "4e", 0.04, 0.0068, 0.7455]], "relaxed_in": "rVV10", "starting_structure": "a measured one from the Crystallography Open Database", "before_relaxation": {"space_group": "P2_1/c", "cell": {"a": 6.772, "b": 12.726, "c": 13.392, "beta": 120.1}, "sites": [["Sb", "4e", 0.0404, 0.2379, 0.0939], ["Sb", "4e", 0.3243, 0.2419, 0.4316], ["Sb", "4e", 0.3278, 0.5523, 0.0819], ["Sb", "4e", 0.3326, 0.5504, 0.5758], ["Sb", "4e", 0.3494, 0.7447, 0.2619], ["O", "4e", 0.0258, 0.6164, 0.5074], ["O", "4e", 0.0916, 0.6661, 0.0389], ["O", "4e", 0.3351, 0.2486, 0.5853], ["O", "4e", 0.4076, 0.6659, 0.4989], ["O", "4e", 0.4617, 0.6346, 0.7175], ["O", "4e", 0.4736, 0.62, 0.0048], ["O", "4e", 0.4847, 0.141, 0.2787], ["I", "4e", 0.0305, 0.0048, 0.746]]}}, "measured": ["Measured at an unlisted temperature: a = 6.772 Å, b = 12.726 Å, c = 13.392 Å and β = 120.10° (Krämer, Acta Crystallographica B 31, 234, 1975; COD 2106366). The relaxed volume is 2.2% larger. In the measured cell, the relaxed fractional coordinates put every atom within 0.16 Å of its measured place."], "notes_on_the_results": {"notes": ["Relaxed Sb₅O₇I: space group P2_1/c, 52 atoms in the primitive cell, 19.62 Å³ per atom, 5.52 g/cm³", "Neighbours: Sb1, Sb4 and Sb5 have 4 O (3 at 2.01 to 2.13 and 1 at 2.67 to 2.77 Å) [SbO₃ trigonal pyramid; more O from 2.97 Å]. Sb2 and Sb3 have 3 O at 2.00 to 2.08 Å [SbO₃ trigonal pyramid]. O1, O2 and O4 have 3 Sb (2 at 2.01 to 2.08 and 1 at 2.67 to 2.77 Å, the nearest two 116 to 128° apart). O3 has 3 Sb (1 at 2.08 and 2 at 2.13 Å). O5, O6 and O7 have 2 Sb at 2.00 to 2.06 Å (113 to 132° apart). I has 4 O (1 at 3.60, 1 at 3.65 and 2 at 3.72 Å). The shortest Sb–Sb distance is 3.42 Å.", "The strongest bonds, judged by their lengths, form layers and single I atoms, and the shortest contact between those is O–O at 2.77 Å. That joins two of one kind of part, and not parts of different kinds.", "Formation energy: −1.318 eV per atom, from rhombohedral Sb (space group R-3m), O₂ molecules and solid I₂ (space group Cmce).", "Magnetism: no moments survive from a start with parallel spins.", "Band gap (rVV10): 2.38 eV, direct, at Γ. Spin–orbit coupling, which is left out, may narrow this gap. In our tests on 207 iodides, pooled over methods from PBE and r²SCAN to hybrids and G₀W₀, it took 0.2 eV off the gap in the median, and up to 0.5."]}, "run_times": {"this_calculation": ["The learned potential PET-MAD, first guess at the structure, which DFT may not use (52 atoms): 21 s on 4 vCPUs (AMD EPYC).", "VASP, rVV10 single point (52 atoms, 6 k-points, spin-polarised, light settings): 11 min on 32 vCPUs (AMD EPYC).", "The learned potential PET-OMat, finite-difference Hessian to precondition DFT's relaxation, 2 runs (52 atoms): 20 to 26 s each on 4 vCPUs (AMD EPYC).", "VASP, rVV10 relaxation, 2 runs (52 atoms): 39 min (24 k-points, 3 steps) and 55 min (6 k-points, 10 steps) on 32 vCPUs (AMD EPYC).", "VASP, rVV10 single point with band energies (52 atoms, 12 k-points, bands at 66 k-points): 69 min on 32 vCPUs (AMD EPYC).", "Together these used 93 vCPU-hours."]}}